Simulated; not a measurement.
{"material": "amorphous SiO₂/largely crystalline HfO₂ with an oxide layer of 75% Lu and 25% Nb", "family": "dipole layers between amorphous silica and largely crystalline hafnia", "design": {"dopant": "Lu", "codopant": "Nb", "share": 25}, "added_cations_1e14_per_cm2": {"Lu": 5.44, "Nb": 1.81}, "method": "Learned potentials made this structure. NEP89 quenched the two films, and PET-MAD relaxed them, and then, with every mass set to 25 u, melted the middle of the stack at 5000 K, held it at 3200 K for 4.5 ps, cooled it to 1400 K in 9 ps and then to 100 K, and relaxed it. r²SCAN at 500 eV (PAW, Γ point, dipole correction) then relaxed it for up to 12 steps, towards 0.12 eV/Å. Atoms tagged 0 stayed where the potentials put them, and those tagged 2 moved as one body. The undoped stacks' and crystalline oxides' values were calculated beforehand in the DFT code, with the same PAW files. A threshold shift is the vacuum step of a blank, which is the same stack with a layer of HfO₂, less this stack's.", "check_against_measurements": "This method missed its check: for six elements, differences between mean shifts were 0.32 V off, where 0.25 was allowed and predicting no change gives 0.44. That supports a large change's direction, and not its size. The other quantities are unchecked. No measured shift was compared for Lu. No measured shift was compared for Nb.", "limits": "There is no silicon channel, gate metal or fixed charge, and the layer was put at the interface by hand. The potentials have no explicit long-range electrostatics. PET-MAD's energies favour large dipoles more than r²SCAN's do, so it probably exaggerates differences between layers. The slab's free faces can set its gap. The melt's height is fixed by an assumed volume for each oxide, which the added thickness mostly repeats.", "note": "This is one small glass. Its step scatters from glass to glass by 0.6 to 1.2 V, depending on the layer, so only the mean of many is a prediction. A state's shares are as the DFT code divides it among the atoms, and another division would give other shares.", "zero_of_the_shifts": "The blank only adds HfO₂ to HfO₂, which should shift nothing, yet its vacuum step lies 0.26 ± 0.05 V from that of the stack with no layer, for an unknown cause. So the zero of these shifts is unsure by about that much, and those from the blank were mostly more negative than the measured ones. This layer's mean shift is negative from the blank and positive from the stack with no layer, so the calculation doesn't show which way it moves a threshold.", "threshold_shift_of_all_cells_V": {"mean": -0.088, "standard_error": 0.078, "cells": 126, "mean_from_the_stack_with_no_layer": 0.186}, "r2SCAN": {"vacuum_step_hafnia_less_silica_eV": -1.209, "slab_gap_eV": 3.313, "highest_filled_state_shares": {"O": 0.89, "Si": 0.01, "Hf": 0.03, "Lu": 0.07, "Nb": 0.0}, "lowest_empty_state_shares": {"O": 0.31, "Si": 0.01, "Hf": 0.06, "Lu": 0.01, "Nb": 0.62}, "threshold_shift_V": -0.451, "largest_force_left_eV_per_angstrom": 0.087, "dopants": {"Lu": {"effective_coordination_number": 4.57, "oxygen_bond_angstrom": 2.151, "share_of_its_oxygens_on_Si": 0.55, "share_of_its_oxygens_on_Hf": 0.55}, "Nb": {"effective_coordination_number": 4.42, "oxygen_bond_angstrom": 1.903, "share_of_its_oxygens_on_Si": 0.44, "share_of_its_oxygens_on_Hf": 0.67}}, "Si_O_Si_bridges": 39, "oxygens_on_one_Si": 18, "O_O_bonds": 0}, "structure_from_the_learned_potentials": {"cell_angstrom": [10.5, 10.5, 29.0], "elements": "O O O O O O Si O O O O Si O Si O O O O O O Si Si O O O Si O O Si Si O O Si O O O Si Si O O O Si O Si O Si O O O O O Si Si Si O O Si Si O Si O Si O Si O O O Si O O O Si O Hf Hf O O Hf O Hf Hf O O Hf O O Hf O O O O O Hf Hf Hf O O O O O O Hf O Hf O O O Hf O Hf O Hf Hf Hf O O Hf O O O O O O Hf O O O O O O O O Hf O O O Hf Hf O O Hf Hf O O O O O Lu Nb Nb Lu O O Lu O O O O O Lu O O O Lu Lu O", "tags": "0111001010010010101010111001010000101100101101000110011100100100110111011222112211222222211111112221222212221112211111212111122211211221212221111111111111111111111111", "positions_angstrom": [[5.513, 0.102, 5.406], [10.022, 0.563, 9.782], [1.45, 7.076, 10.514], [4.629, 4.858, 10.463], [1.048, 9.253, 6.169], [4.401, 6.578, 8.294], [4.343, 3.546, 9.556], [0.268, 1.223, 5.365], [7.996, 1.613, 11.517], [9.171, 1.807, 7.351], [7.974, 6.078, 5.237], [6.97, 0.403, 11.459], [6.774, 4.021, 6.215], [9.333, 6.546, 7.978], [5.042, 8.953, 14.153], [2.059, 8.61, 8.483], [9.857, 8.252, 11.549], [5.366, 3.629, 8.297], [9.442, 6.586, 9.568], [2.837, 3.448, 8.856], [5.097, 7.672, 9.252], [8.251, 4.642, 6.015], [5.395, 6.241, 12.667], [10.197, 5.58, 11.818], [3.13, 1.164, 12.845], [6.03, 10.327, 8.42], [4.247, 4.987, 6.252], [6.513, 0.068, 9.922], [10.263, 1.562, 8.503], [2.311, 8.38, 10.043], [8.074, 7.434, 7.424], [4.642, 2.486, 5.998], [9.298, 1.867, 5.731], [9.106, 3.44, 5.293], [0.115, 0.442, 12.384], [2.879, 0.58, 5.905], [5.014, 10.046, 15.321], [0.994, 4.726, 12.445], [4.71, 0.629, 7.879], [7.489, 8.835, 5.31], [7.618, 9.563, 12.214], [4.408, 0.924, 6.289], [3.922, 8.267, 10.236], [4.503, 1.906, 12.206], [7.22, 0.104, 7.366], [8.898, 6.588, 15.166], [5.75, 8.758, 8.183], [9.016, 5.047, 7.404], [2.831, 7.26, 6.349], [1.722, 1.675, 10.609], [1.731, 9.652, 10.825], [1.318, 0.357, 6.285], [1.547, 7.996, 7.076], [1.623, 3.118, 9.895], [1.823, 3.566, 16.443], [1.711, 4.189, 11.094], [7.268, 7.373, 5.99], [4.265, 6.544, 6.672], [3.382, 10.403, 15.452], [5.257, 3.793, 6.684], [1.049, 0.831, 7.822], [5.83, 5.625, 11.22], [5.643, 7.14, 6.03], [7.098, 10.354, 5.754], [4.423, 2.298, 10.6], [6.166, 6.964, 10.274], [0.276, 7.023, 7.358], [0.741, 0.427, 10.885], [7.113, 4.726, 11.614], [0.196, 3.039, 9.102], [8.124, 0.929, 5.093], [10.356, 6.902, 10.858], [5.645, 7.496, 20.171], [0.432, 1.976, 23.477], [0.433, 7.231, 23.475], [5.685, 3.129, 23.898], [0.627, 9.928, 18.086], [2.312, 3.684, 18.381], [9.186, 8.381, 23.9], [9.184, 9.816, 22.371], [0.396, 0.485, 19.704], [9.115, 10.042, 20.259], [2.178, 8.378, 23.901], [7.432, 7.232, 23.48], [7.432, 0.727, 21.89], [3.932, 0.727, 21.888], [2.183, 4.565, 22.378], [5.683, 8.38, 23.907], [9.183, 5.938, 23.848], [1.128, 9.189, 13.964], [7.186, 2.438, 18.45], [3.769, 5.039, 18.147], [5.414, 8.842, 18.672], [2.178, 8.667, 18.107], [7.707, 0.845, 19.679], [5.62, 4.933, 20.184], [7.436, 3.453, 22.083], [3.933, 5.978, 21.893], [0.436, 5.97, 21.895], [4.857, 3.17, 13.084], [0.434, 3.444, 22.086], [3.932, 7.229, 23.479], [5.68, 0.689, 23.845], [2.182, 9.814, 22.37], [4.02, 7.575, 18.24], [0.433, 8.694, 22.077], [2.185, 5.936, 23.849], [5.684, 4.569, 22.374], [10.014, 5.414, 15.33], [3.653, 0.927, 19.728], [9.305, 7.242, 19.756], [5.682, 9.817, 22.376], [9.186, 4.567, 22.377], [7.486, 6.445, 19.789], [8.98, 7.507, 16.511], [1.909, 7.29, 19.572], [0.238, 3.446, 15.365], [5.743, 10.476, 19.993], [2.181, 3.126, 23.906], [9.428, 1.996, 19.606], [3.933, 3.452, 22.089], [1.815, 1.938, 19.376], [1.814, 7.648, 16.532], [3.91, 6.204, 19.781], [9.096, 4.752, 20.319], [9.182, 0.686, 23.843], [3.934, 8.7, 22.09], [0.432, 0.72, 21.892], [8.252, 9.535, 14.884], [7.377, 6.407, 14.63], [7.432, 5.979, 21.895], [4.144, 2.529, 18.703], [9.542, 9.364, 13.137], [9.183, 3.128, 23.903], [5.681, 5.938, 23.848], [3.762, 10.11, 18.249], [7.433, 1.983, 23.473], [0.34, 6.061, 19.847], [7.432, 8.7, 22.089], [2.181, 0.684, 23.842], [3.932, 1.979, 23.474], [8.981, 3.686, 18.549], [2.166, 10.027, 20.296], [9.657, 7.495, 14.016], [9.325, 2.908, 16.64], [5.865, 0.872, 15.282], [7.859, 3.24, 14.124], [6.095, 4.491, 14.085], [2.059, 0.34, 14.164], [7.84, 9.053, 16.7], [7.312, 2.187, 15.942], [7.24, 8.043, 18.294], [7.569, 5.139, 18.251], [5.647, 3.972, 18.159], [2.25, 4.79, 20.251], [0.347, 4.602, 18.407], [0.176, 3.529, 13.216], [5.589, 0.697, 12.252], [0.884, 1.463, 14.933], [8.627, 3.409, 12.228], [8.054, 0.087, 17.696], [5.997, 3.791, 16.075], [1.882, 5.561, 13.459], [6.487, 7.932, 13.259], [1.204, 7.101, 14.704], [5.824, 9.183, 16.567]]}, "structure_after_r2SCAN": {"cell_angstrom": [10.5, 10.5, 29.0], "elements": "O O O O O O Si O O O O Si O Si O O O O O O Si Si O O O Si O O Si Si O O Si O O O Si Si O O O Si O Si O Si O O O O O Si Si Si O O Si Si O Si O Si O Si O O O Si O O O Si O Hf Hf O O Hf O Hf Hf O O Hf O O Hf O O O O O Hf Hf Hf O O O O O O Hf O Hf O O O Hf O Hf O Hf Hf Hf O O Hf O O O O O O Hf O O O O O O O O Hf O O O Hf Hf O O Hf Hf O O O O O Lu Nb Nb Lu O O Lu O O O O O Lu O O O Lu Lu O", "tags": "0111001010010010101010111001010000101100101101000110011100100100110111011222112211222222211111112221222212221112211111212111122211211221212221111111111111111111111111", "positions_angstrom": [[5.513, 0.102, 5.406], [10.009, 0.577, 9.782], [1.406, 7.156, 10.542], [4.602, 4.908, 10.432], [1.048, 9.253, 6.169], [4.401, 6.578, 8.294], [4.333, 3.576, 9.548], [0.268, 1.223, 5.365], [7.948, 1.726, 11.455], [9.171, 1.807, 7.351], [7.974, 6.078, 5.237], [6.919, 0.516, 11.432], [6.774, 4.021, 6.215], [9.333, 6.546, 7.978], [4.877, 9.113, 14.01], [2.059, 8.61, 8.483], [9.789, 8.354, 11.527], [5.366, 3.629, 8.297], [9.423, 6.627, 9.566], [2.837, 3.448, 8.856], [5.072, 7.695, 9.243], [8.251, 4.642, 6.015], [5.27, 6.35, 12.635], [10.144, 5.686, 11.828], [3.065, 1.295, 12.833], [6.03, 10.327, 8.42], [4.247, 4.987, 6.252], [6.47, 0.115, 9.917], [10.263, 1.562, 8.503], [2.293, 8.43, 10.05], [8.074, 7.434, 7.424], [4.642, 2.486, 5.998], [9.298, 1.867, 5.731], [9.106, 3.44, 5.293], [0.112, 0.54, 12.379], [2.879, 0.58, 5.905], [4.835, 10.205, 15.186], [0.948, 4.823, 12.42], [4.71, 0.629, 7.879], [7.489, 8.835, 5.31], [7.569, 9.679, 12.169], [4.408, 0.924, 6.289], [3.904, 8.295, 10.234], [4.452, 2.0, 12.209], [7.22, 0.104, 7.366], [8.774, 6.763, 15.144], [5.75, 8.758, 8.183], [9.016, 5.047, 7.404], [2.831, 7.26, 6.349], [1.698, 1.74, 10.604], [1.734, 9.72, 10.818], [1.318, 0.357, 6.285], [1.547, 7.996, 7.076], [1.597, 3.172, 9.878], [1.576, 3.798, 16.381], [1.639, 4.268, 11.059], [7.268, 7.373, 5.99], [4.265, 6.544, 6.672], [3.21, 10.53, 15.363], [5.257, 3.793, 6.684], [1.049, 0.831, 7.822], [5.758, 5.705, 11.221], [5.643, 7.14, 6.03], [7.098, 10.354, 5.754], [4.409, 2.344, 10.594], [6.147, 7.021, 10.274], [0.276, 7.023, 7.358], [0.736, 0.486, 10.878], [7.046, 4.839, 11.657], [0.184, 3.055, 9.067], [8.124, 0.929, 5.093], [10.309, 6.998, 10.861], [5.338, 7.81, 20.065], [0.099, 2.318, 23.376], [0.1, 7.573, 23.374], [5.352, 3.471, 23.798], [0.302, 10.253, 17.987], [2.021, 3.989, 18.322], [8.853, 8.722, 23.799], [8.85, 10.158, 22.27], [0.076, 0.811, 19.605], [8.797, 10.36, 20.161], [1.844, 8.72, 23.8], [7.099, 7.574, 23.379], [7.099, 1.068, 21.79], [3.599, 1.068, 21.788], [1.85, 4.907, 22.278], [5.35, 8.722, 23.807], [8.85, 6.28, 23.748], [1.049, 9.287, 13.907], [6.887, 2.71, 18.342], [3.476, 5.353, 18.034], [5.122, 9.138, 18.557], [1.866, 9.0, 18.054], [7.388, 1.144, 19.586], [5.314, 5.241, 20.082], [7.103, 3.795, 21.983], [3.6, 6.32, 21.792], [0.103, 6.311, 21.795], [4.79, 3.297, 13.041], [0.101, 3.785, 21.985], [3.599, 7.571, 23.379], [5.347, 1.03, 23.744], [1.848, 10.156, 22.269], [3.702, 7.9, 18.157], [0.099, 9.035, 21.976], [1.852, 6.278, 23.749], [5.351, 4.911, 22.273], [9.861, 5.566, 15.295], [3.346, 1.225, 19.626], [8.982, 7.556, 19.675], [5.349, 10.159, 22.275], [8.853, 4.909, 22.277], [7.174, 6.72, 19.685], [8.762, 7.687, 16.487], [1.596, 7.612, 19.508], [0.015, 3.563, 15.322], [5.429, 10.763, 19.901], [1.848, 3.467, 23.806], [9.102, 2.309, 19.541], [3.6, 3.794, 21.988], [1.509, 2.245, 19.285], [1.49, 7.909, 16.529], [3.601, 6.519, 19.675], [8.774, 5.069, 20.218], [8.848, 1.028, 23.743], [3.6, 9.042, 21.99], [0.099, 1.061, 21.791], [8.068, 9.645, 14.808], [7.274, 6.57, 14.55], [7.098, 6.321, 21.795], [3.847, 2.843, 18.644], [9.461, 9.471, 13.114], [8.85, 3.47, 23.803], [5.348, 6.28, 23.747], [3.468, 10.422, 18.145], [7.1, 2.324, 23.372], [0.021, 6.388, 19.744], [7.099, 9.042, 21.988], [1.848, 1.026, 23.741], [3.598, 2.32, 23.374], [8.706, 3.981, 18.457], [1.842, 10.338, 20.185], [9.584, 7.657, 14.022], [9.126, 3.064, 16.638], [5.687, 1.032, 15.154], [7.807, 3.351, 14.122], [6.03, 4.634, 14.024], [1.891, 0.49, 14.083], [7.611, 9.237, 16.63], [7.113, 2.317, 15.962], [6.93, 8.249, 18.173], [7.278, 5.414, 18.14], [5.358, 4.265, 18.041], [1.94, 5.113, 20.151], [0.05, 4.912, 18.319], [0.116, 3.633, 13.182], [5.556, 0.806, 12.25], [0.716, 1.583, 14.908], [8.576, 3.514, 12.218], [7.725, 0.332, 17.592], [5.819, 3.954, 15.991], [1.833, 5.664, 13.425], [6.367, 8.085, 13.178], [1.125, 7.221, 14.68], [5.58, 9.347, 16.444]]}, "run_times": ["melt and quench of 2 cells with the learned potential PET-MAD, 64 runs (166 atoms): 3,004 to 6,030 s each on 4 vCPUs (AMD EPYC).", "r²SCAN relaxation, 127 runs (166 atoms): 113 to 1,209 s each on 16 vCPUs (AMD EPYC, Intel Xeon).", "HSE06 single point, 4 runs (166 atoms): 428 to 587 s each on 16 vCPUs (AMD EPYC)."]}